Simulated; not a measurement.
{"formula": "NiSbO4", "space_group": "Imma", "property": "magnetic ordering temperature, exchange couplings and magnons", "method": {"name": "r²SCAN+U (U = 2.4 eV on Ni) fit to collinear orders' energies, with a classical Monte Carlo", "program": "The DFT code and UppASD 6.0.2", "known_error": "On oxides and fluorides with a U it was mostly too low, and came within a quarter of the measured ordering temperature for 7 of 9 in our first test but only 1 of 11 in a second, where it gave 0.1 to 2 times the measured one, and it was far too high for a ferromagnetic iodide."}, "notes": ["The couplings are from the energies of collinear orders, with the relaxed crystal held. 15 runs were made, in cells of up to 24 atoms. The k-meshes have 64 to 125 points.", "The Curie–Weiss temperature is much rougher than an ordering temperature, and can have the wrong sign where couplings compete.", "A coupling's neighbours are the number of such pairs that an atom of its first site has, on average.", "With the same couplings, quantum spins S would have mean-field and Curie–Weiss temperatures (S + 1)/S times as large as these classical ones.", "With a U the couplings and magnons may still be too strong. Classical spins order too low, which can hide that in the temperature.", "The values leave out spin–orbit coupling.", "The remaining notes are on the crystal's structure and ground state.", "In our tests on oxides, the gap in r²SCAN with a U missed measured ones by 0.5 eV on average, and was about as often too wide as too narrow.", "r²SCAN+U can choose the wrong magnetic order, or give one to a crystal that really has none."], "structure": {"cell": {"a": 5.614, "b": 6.069, "c": 8.761}, "sites": [["Ni", "4c", 0.25, 0.25, 0.25], ["Sb", "4a", 0, 0, 0], ["O", "8h", 0, 0.0415, 0.2285], ["O", "8i", 0.234, 0.25, 0.0035]], "relaxed_in": "r²SCAN+U (U = 2.4 eV on Ni)", "starting_structure": "a calculated one from the Alexandria database"}, "values": {"curie_temperature_K": 28, "mean_field_temperature_K": 40, "curie_weiss_temperature_K": 40, "model_keeps_the_order": true, "magnon_bandwidth_meV": 41, "spin_wave_stiffness_meV_Å2": 68, "exchange_stiffness_pJ_per_m": 0.36, "mean_spins_with_what_they_induce_μB": {"Ni": 1.0}, "chief_couplings": [{"pair": "Ni–Ni", "distance_Å": 2.81, "neighbours": 2, "J_meV": 2.82}, {"pair": "Ni–Ni", "distance_Å": 5.33, "neighbours": 4, "J_meV": 0.06}, {"pair": "Ni–Ni", "distance_Å": 5.61, "neighbours": 2, "J_meV": -0.16}, {"pair": "Ni–Ni", "distance_Å": 6.02, "neighbours": 4, "J_meV": 1.02}, {"pair": "Ni–Ni", "distance_Å": 6.02, "neighbours": 4, "J_meV": 0.16}]}, "ground_state": {"method": "r²SCAN+U", "program": "dft", "energy_above_hull_meV_per_atom": 216, "magnetic_order": "ferromagnetic"}, "notes_on_the_results": {"notes": ["They are fitted to E = −Σ J e·e over pairs of unit vectors, so a positive J favours parallel spins. There are 7 couplings, out to 6.7 Å, which take in those of longer bonds. Of the couplings, 2 are too small to tell from none, and taken as none. The fit misses the energies by 0.02 meV per spin, where those energies span 10 meV per spin.", "All of one atom's couplings add up to: Ni +10.3 meV.", "In the model this order is stable against every small turn, so no spiral, canting or other order lies lower.", "The magnons are from linear spin-wave theory without anisotropy. Their stiffness is the geometric mean of three principal values that run from 46 to 95 meV Å².", "The remaining notes are on the crystal's structure and ground state.", "Another structure of this formula, one from Alexandria in space group I4_1md, lies 149 meV per atom below the crystal."]}, "run_times": {"this_property": ["r²SCAN+U single point, 2 runs (12 atoms, 5×5×5 k-mesh, spin-polarised): 27 to 35 s each on 4 vCPUs (Intel Xeon).", "r²SCAN+U single point, 13 runs (24 atoms, spin-polarised): from 7 s to 42 s (both of those: 64 k-points) on 16 vCPUs, summing to 5.2 min.", "UppASD, classical Heisenberg Monte Carlo temperature scan with the model's ground state and spin waves (2 spins and 16 couplings per cell, supercells of some thousands of spins): 18 s on 16 vCPUs (AMD EPYC).", "Together these used 92 vCPU-minutes."]}}